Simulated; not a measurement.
{"step": "Rh(acac)(cod)* → Rh(CH3C(O)CHC(CH2)O)(cod)* + H*", "covered_by": "H*, 16 in the cell, or 10.2 a nm²", "abbreviations": {"acac": "acetylacetonate, C5H7O2", "cod": "1,5-cyclooctadiene, C8H12"}, "face": "Rh(111)", "about": "Part of a network of reactions for the thermal atomic layer deposition of Rh on itself. The slab was cut from the crystal at rev-vdW-DF2's lattice (a = 3.811 Å), and is 6.6 Å thick, with its lowest 50% of atoms held. In rev-vdW-DF2's tests of this slab with Cl, CO and an adatom, a finer k-mesh than the energies' moved an energy of adsorption by up to 0.01 eV (0.6%), a wider cell (where the site was the same) by 0.04 eV (2.1%), and more held layers by 0.06 eV (3.0%), where the percentages are of those energies' mean size. The clean slab has no moment in rev-vdW-DF2, but r²SCAN+rVV10 has a magnetic state that is 3 meV an atom lower, which isn't used.", "method": "Plane-wave PAW DFT in our DFT code. rev-vdW-DF2 made the structures and vibrations, from starts that learned potentials proposed, and r²SCAN+rVV10, optB88-vdW and RPBE are single points on those structures. optB88-vdW is close kin to rev-vdW-DF2, so their agreement shows little. RPBE has no dispersion, so it binds large fragments too weakly, to the slab and to each other. A star marks what is adsorbed. Energies are electronic, with no zero-point energy unless they say so. PET-MAD ran with D3 dispersion. The slab is Rh100, with its lowest 50 atoms held, in a cell of 1.57 nm² by 25 Å, with a dipole correction. Its k-mesh is 2×2 shifted for structures and 3×3 for energies, which are extrapolated from a Gaussian smearing of 0.2 eV. Each energy had a search for lower electronic states. rev-vdW-DF2's also tested for a magnet, and the other methods have spin only where it found one. In a bond or a structure the slab's atoms are marked (s) and the layer's (l), and z is from the slab's highest atom under the layer alone. Atoms count as bonded within 1.22 times the sum of their covalent radii plus 0.1 Å, and hollows of different stacking aren't told apart. Wavenumbers are with the slab held still, so by the reduced mass the stretch of a bond to one of its atoms is too low, by up to about half where that atom is much the lighter. The layer is held still too, so the stretch of a heavy atom's bond to one of its light atoms can be several times too low. The layer's copies are spectators, and whatever the equation names is added to them. Every structure has that same count, which stay whole on the slab but are arranged anew, and its energy is taken against the layer alone, as its own search arranged it, which needn't be the lowest way. What is added can squeeze the spectators into the rest of a small cell, which can cost more than on a wide face at this coverage. Only a metal atom that is added, bare or in a complex, may bond to spectators, and not if one of its ligands is their like. Any other bond to one counts as another species, and so as another step. Whether such a layer would form, or last at a process's temperature, isn't tested here. Each reactant and product is at its lowest found, in a cell of its own with the whole layer. But Rh(acac)(cod)* was sought by landing the free molecule, so a lower form may lie behind a barrier. A path may pass through such a form, and the values still count from the given one.", "the_layer_alone_in_rev-vdW-DF2": {"copies_by_their_bonds": {"H to 3 Rh": 16}}, "search": "The learned potential PET-MAD began 18 scans and 40 guesses with the bonds half made, tried tops in 64 further arrangements of the spectators, and refined the lowest. DFT tried 3 of its lowest paths, and a lower one may exist. Moves between sites, of the spectators too, are taken to be faster than the step.", "known_errors": ["Against 15 barriers of small molecules on Ru, Rh, Ir and NiAl, derived from measurements (three are those of functionals that match molecular beams, one of them RPBE), the mean absolute error was 0.41 eV (46% of the mean size) in rev-vdW-DF2, 0.50 (55%) in r²SCAN+rVV10, 0.35 (39%) in optB88-vdW and 0.16 (18%) in RPBE. On average rev-vdW-DF2 put the 7 from the gas 0.56 eV (77%) too low, the 5 splittings on the surface 0.29 eV (31%) too low and the 3 recombinations 0.28 eV (22%) too high. In rev-vdW-DF2, 29 differences between them of over 0.2 eV (0.87 on average) were 58% off, and 86% had the right sign. So rev-vdW-DF2 missed our pass mark (0.2 eV and 25%, with differences under 50% off and 85% right in sign). RPBE met it. Trends between faces are barely tested. No measured case had a halogen, a precursor or a large ligand, or was on Mo or a silicide.", "In all 26 whole reactions that were checked against tabulated enthalpies (of metal halides, carbonyls and RuO₄), all four methods put the way from the gaseous precursor to the film too far uphill, by a mean 1.6 to 1.9 eV a molecule (47% to 57% of the mean size). Their spread doesn't show this error, and how it's shared among the steps is unknown.", "That check is of clean faces. Among spectators only two values were checked, water's binding among O on Ru and CO's barrier to burning among O on Rh (with 0.44 of a layer, against the measured 0.5), and the mean absolute error was 0.18 eV (20% of the mean size) in rev-vdW-DF2, 0.33 (37%) in r²SCAN+rVV10, 0.18 (21%) in optB88-vdW and 0.27 (30%) in RPBE. These are too few for a pass.", "A lower arrangement may exist. A fragment that is no step's reactant has seldom had such a start.", "Of 161 random states and tops on covered faces, a search twice as long from another seed found one lower by over 0.1 eV for 29 (18%), by 1.12 eV at most, and only a higher one for 25. It found one for 1 of the 2 that had none.", "In 14 random cases with no spin in the narrower cells, VASP's r²SCAN+rVV10 gave the saddles' heights over their two ends within 0.008 eV of this program's on average (1.0% of their mean size), and 0.04 eV at worst."], "outcome": "The top is a saddle that was converged on DFT's forces, with a negative curvature along its mode. DFT relaxations from its two sides gave the structures before and after it. Those could stop at 0.05 eV/Å, so either may be a shelf and no true minimum.", "top_above_the_reactants_eV": {"covered": {"rev-vdW-DF2": 0.59, "r²SCAN+rVV10": 0.57, "optB88-vdW": 0.69, "RPBE": 0.68, "range": "0.12 eV, 19% of their mean size (0.12 eV without RPBE)"}, "clean": {"rev-vdW-DF2": 0.44, "r²SCAN+rVV10": 0.38, "optB88-vdW": 0.55, "RPBE": 0.55}}, "top_above_the_free_molecule_eV": {"covered": {"rev-vdW-DF2": -1.75, "r²SCAN+rVV10": -2.45, "optB88-vdW": -1.74, "RPBE": 1.56, "range": "4.01 eV, 214% of their mean size (0.71 eV without RPBE)", "signs": "differ, but only by RPBE's"}, "clean": {"rev-vdW-DF2": -2.24, "r²SCAN+rVV10": -2.99, "optB88-vdW": -2.2, "RPBE": 1.06}}, "rise_of_the_top_from_the_clean_face_eV": {"rev-vdW-DF2": 0.49, "r²SCAN+rVV10": 0.54, "optB88-vdW": 0.46, "RPBE": 0.5, "range": "0.08 eV, 16% of their mean size (0.08 eV without RPBE)", "signs": "agree"}, "rates": {"about": "By transition-state theory, at kT/h over the highest in free energy of the top and the two sides, with no tunnelling, diffusion or count of equivalent paths. Where two fragments meet, a constant is per site, and is to be multiplied by both coverages. The adsorbate's atoms vibrate harmonically on a rigid slab, with imaginary modes and those under 50 cm⁻¹ raised to that, which understates the entropy of what is loosely bound. They leave out the layer's own vibrations and the entropy of its arrangements. The products apart have no energy here, so no rise to them is counted.", "°C": [200, 300, 400], "forward": {"rev-vdW-DF2_zero_point_change_to_the_top_eV": -0.14, "rev-vdW-DF2_prefactor_over_the_top_at_300_°C_per_s": "8.2e+12", "log10_rate_constant_per_s": {"rev-vdW-DF2": [8.1, 9.0, 9.6], "r²SCAN+rVV10": [8.3, 9.2, 9.8], "optB88-vdW": [7.1, 8.1, 8.9], "RPBE": [7.1, 8.2, 9.0], "range": [1.2, 1.1, 0.9], "range_without_RPBE": [1.2, 1.1, 0.9]}}, "from_the_gas": {"about": "Of an ideal gas that is trapped at every collision, and then either leaves or takes this step, on 15 sites a nm². It assumes a free way to where the path begins, which may be a ready hole in the layer, so the real chance may be orders of magnitude lower.", "collisions_per_site_and_s_at_10_Pa": [4600.0, 4200.0, 3800.0], "log10_chance_per_collision_if_the_way_in_is_free": {"rev-vdW-DF2": [0.0, 0.0, 0.0], "r²SCAN+rVV10": [0.0, 0.0, 0.0], "optB88-vdW": [0.0, 0.0, 0.0], "RPBE": [-22.9, -20.2, -18.2], "range": [22.9, 20.2, 18.2], "range_without_RPBE": [0.0, 0.0, 0.0]}}}, "in_rev-vdW-DF2": {"apart": {"Rh(acac)(cod)*": "Rh to 2 Rh; C to 1 Rh (×3); O to 1 Rh (×2)", "H*": "H to 3 Rh"}, "along_the_path": {"before": {"eV_against_the_top_on_the_structures_mesh": -0.6, "parting_C2–H4_Å": 1.11, "bonded": "C to 1 Rh (×3); O to 1 Rh (×2)"}, "top": {"eV_against_the_top_on_the_structures_mesh": 0.0, "parting_C2–H4_Å": 1.49, "bonded": "C to 1 Rh (×4); H to 1 Rh; O to 1 Rh (×2)"}, "after": {"eV_against_the_top_on_the_structures_mesh": -0.72, "parting_C2–H4_Å": 2.46, "bonded": "C to 1 Rh (×4); H to 3 Rh; O to 1 Rh (×2)"}}, "at_the_top": {"bonds_to_the_slab_Å": {"C2–Rh(s)": [2.27], "H4–Rh(s)": [1.62], "C6–Rh(s)": [2.26], "O7–Rh(s)": [2.12], "C8–Rh(s)": [2.14], "C10–Rh(s)": [2.22], "O15–Rh(s)": [2.09]}, "own_bonds_Å": {"C2–C6": 1.49, "Rh1–O7": 2.08, "C6–O7": 1.36, "C6–C8": 1.45, "C8–C10": 1.48, "C10–C11": 1.52, "Rh1–O15": 2.09, "C10–O15": 1.39, "Rh1–C16": 2.12, "Rh1–C18": 2.13, "C16–C18": 1.41, "C18–C20": 1.51, "C20–C23": 1.54, "Rh1–C26": 2.14, "C23–C26": 1.52, "Rh1–C28": 2.11, "C26–C28": 1.41, "C28–C30": 1.51, "C16–C33": 1.52, "C30–C33": 1.54}, "bader_charge_e": -0.28, "bader_charges_e": {"Rh1": 0.65, "C2": -0.09, "C6": 0.54, "O7": -1.03, "C8": -0.09, "C10": 0.47, "C11": 0.03, "O15": -1.0, "C16": -0.07, "C18": -0.08, "C20": 0.04, "C23": 0.05, "C26": -0.08, "C28": -0.07, "C30": 0.06, "C33": 0.05}, "work_function_eV": {"the_layer_alone": 5.46, "with_it": 4.19}, "wavenumbers_cm-1": "887i 48 55 70 77 85 95 128 153 170 174 185 202 244 252 253 267 283 302 333 338 367 379 381 414 426 451 467 481 499 510 555 566 580 668 671 685 768 781 789 812 821 831 850 855 861 866 877 946 949 962 967 984 998 1001 1054 1059 1072 1091 1119 1141 1148 1161 1168 1180 1200 1214 1227 1264 1276 1286 1310 1318 1339 1348 1357 1366 1389 1396 1418 1422 1427 1434 1458 1459 1472 1900 2857 2898 2900 2901 2932 2949 2956 2956 2963 2971 2990 2995 2998 3017 3024 3031 3037 3041", "to_the_nearest_spectators_Å": ["H27–H(l) 2.14", "H19–H(l) 2.46", "H22–H(l) 2.55"], "structure_Å": "Rh1 0.00 0.00 2.80; C2 -1.73 3.84 2.24; H3 -0.94 4.11 2.96; H4 -1.39 5.06 1.47; H5 -2.72 4.19 2.56; C6 -1.69 2.37 1.99; O7 -0.42 1.88 2.01; C8 -2.88 1.55 2.07; H9 -3.77 2.07 2.46; C10 -2.99 0.08 2.09; C11 -3.87 -0.51 3.18; H12 -3.38 -0.33 4.16; H13 -3.99 -1.59 3.04; H14 -4.86 -0.03 3.19; O15 -1.80 -0.63 1.95; C16 1.09 0.92 4.36; H17 0.73 1.95 4.39; C18 1.99 0.57 3.33; H19 2.28 1.37 2.63; C20 2.91 -0.62 3.38; H21 3.76 -0.42 4.06; H22 3.36 -0.73 2.37; C23 2.20 -1.94 3.75; H24 2.68 -2.76 3.20; H25 2.33 -2.16 4.82; C26 0.72 -1.93 3.40; H27 0.41 -2.64 2.63; C28 -0.30 -1.48 4.27; H29 -1.30 -1.89 4.08; C30 -0.12 -0.89 5.64; H31 -1.06 -0.40 5.93; H32 0.06 -1.69 6.39; C33 1.02 0.15 5.68; H34 1.98 -0.33 5.88; H35 0.85 0.86 6.50; Rh(s) -1.33 4.28 0.05; Rh(s) -2.66 1.97 -0.01; Rh(s) 0.04 1.92 -0.06; Rh(s) -3.93 -0.34 0.13; Rh(s) -1.31 -0.44 -0.07; H(l) 1.40 -3.49 0.93; H(l) 4.05 1.16 0.94; H(l) 5.42 -1.17 0.94"}}, "notes": ["In RPBE the reactant lies above the free molecule at this structure, so barriers and rates from that state mean little there."], "doubts": ["The barrier to getting through the layer from the gas has no estimate here, and may be what limits this step."], "run_times": ["a search for a fragment's layers with the learned potential PET-MAD (137 atoms): 1,607 s on 16 vCPUs (AMD EPYC).", "anneals by molecular dynamics, and relaxations with a learned potential, and not DFT (116 atoms): 69 s on one shared H100.", "relaxations with a learned potential, and not DFT (116 atoms): 1 s on one shared H100.", "rev-vdW-DF2 relaxation of a slab in our DFT code, 4 runs (116 atoms): 57 to 90 s each on 16 vCPUs (AMD EPYC).", "rev-vdW-DF2 single point on a slab in our DFT code, with a search for lower electronic states, 4 runs (116 to 151 atoms): 55 to 1,031 s each on 16 vCPUs (AMD EPYC, Intel Xeon).", "a search for a fragment's poses with the learned potential PET-MAD (135 atoms): 2,110 s on 16 vCPUs (AMD EPYC).", "a search for a step's saddles with the learned potential PET-MAD, 2 runs (135 to 151 atoms): 1,769 to 1,804 s each on 16 vCPUs (AMD EPYC).", "a search for a fragment's poses among spectators with the learned potential PET-MAD (151 atoms): 1,781 s on 16 vCPUs (Intel Xeon).", "rev-vdW-DF2 search for a saddle and its ends in our DFT code, with the learned potential PET-MAD choosing the steps (151 atoms): 2,429 s on 16 vCPUs (AMD EPYC).", "r²SCAN+rVV10 single point on a slab in our DFT code, with a search for lower electronic states, 2 runs (116 to 151 atoms): 367 to 638 s each on 16 vCPUs (AMD EPYC, Intel Xeon).", "optB88-vdW single point on a slab in our DFT code, with a search for lower electronic states, 2 runs (116 to 151 atoms): 78 to 228 s each on 16 vCPUs (AMD EPYC, Intel Xeon).", "RPBE single point on a slab in our DFT code, with a search for lower electronic states, 2 runs (116 to 151 atoms): 70 to 148 s each on 16 vCPUs (AMD EPYC).", "rev-vdW-DF2 force constants of an adsorbate by finite differences in our DFT code, 6 runs (151 atoms): 1,480 to 3,007 s each on 16 vCPUs (AMD EPYC, Intel Xeon)."]}